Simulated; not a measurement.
{"fragment": "cyclo[CCCHCHCH]", "formula": "C5H3", "face": "γ-TiAl(110)", "about": "Part of a network of reactions for the thermal atomic layer deposition of TiAl on itself. The slab was cut from the crystal at rev-vdW-DF2's lattice (a = 2.808, c = 4.064 Å), and is 8.4 Å thick, with its lowest 57% of atoms held and Al outermost. Its indices are those of the usual four-atom cell, whose a is √2 times that one. In rev-vdW-DF2 it had the lowest surface energy, by only 1 to 3%, of 8 endings of 5 low-index faces that aren't polar, each in its smallest cell, at chemical potentials midway between those of the film's equilibria with its two neighbouring solids. In rev-vdW-DF2's tests of this slab with Cl, CO and an adatom, a finer k-mesh than the energies' moved an energy of adsorption by up to 0.02 eV (1.3%), a wider cell (where the site was the same) by 0.02 eV (1.4%), and more held layers by 0.09 eV (6.0%), where the percentages are of those energies' mean size. The film is taken to be this form of the crystal, though it may grow in another, or be amorphous. The clean slab has no moment in rev-vdW-DF2, but r²SCAN+rVV10 has a magnetic state that is 5 meV an atom lower, which isn't used.", "method": "Plane-wave PAW DFT. rev-vdW-DF2 made the structures and vibrations, from starts that learned potentials proposed, and r²SCAN+rVV10, optB88-vdW and RPBE are single points on those structures. optB88-vdW is close kin to rev-vdW-DF2, so their agreement shows little, and RPBE has no dispersion, so it binds large fragments too weakly. A star marks what is adsorbed. Each fragment is alone in its cell on a clean face, where a film that grows is crowded and rough. Energies are electronic, with no zero-point energy unless they say so. The slab is Al48Ti36, with its lowest 48 atoms held, in a cell of 1.37 nm² by 25 Å, with a dipole correction. Its k-mesh is 2×2 shifted for structures and 3×3 for energies, which are extrapolated from a Gaussian smearing of 0.2 eV. Each energy had a search for lower electronic states. rev-vdW-DF2's also tested for a magnet, and the other methods have spin only where it found one. Free molecules and solids were relaxed in rev-vdW-DF2 too, in cells and meshes of their own, and each method has one cutoff for them and the slab. Atoms count as bonded within 1.22 times the sum of their covalent radii plus 0.1 Å, and hollows of different stacking aren't told apart. Wavenumbers are with the slab held still, so by the reduced mass the stretch of a bond to one of its atoms is too low, by up to about half where that atom is much the lighter.", "search": "The learned potential PET-MAD relaxed 112 starts, which were made by docking it at random sites. It then tried 96 changes to the lowest. Another learned potential relaxed 144 more starts. DFT relaxed 4 of the proposed structures.", "known_errors": ["Against 9 binding energies of H, O and small molecules on Ru, Rh and Ir, derived from measurements, the mean absolute error was 0.33 eV (29% of the mean size) in rev-vdW-DF2, 0.49 (43%) in r²SCAN+rVV10, 0.33 (29%) in optB88-vdW and 0.29 (25%) in RPBE. In rev-vdW-DF2, all of them were too strong. RPBE's error is mostly that of NH₃ and two alkanes, which it binds too weakly or not at all. In rev-vdW-DF2, 7 differences between them of over 0.2 eV (0.61 on average) were 25% off, and 100% had the right sign. So rev-vdW-DF2 missed our pass mark (0.2 eV and 25%, with differences under 50% off and 85% right in sign). Trends between faces are barely tested. No measured case had a halogen, a precursor or a large ligand, or was on Mo or a compound.", "A random 75 early fragments were searched again, about three times as hard and from another seed. In rev-vdW-DF2 that found a state over 0.1 eV lower (3% of a mean formation energy) in 6 of them, by at most 0.8 eV. The larger ones among them had had about 50 to 65 starts on PET-MAD, where later ones have 112."], "first_starts_that_became_something_else_on_PET-MAD": {"cyclo[CCCCHCH]* + H*": 3, "cyclo[CCCHCCH]* + H*": 2, "CHCHCHCC*": 1}, "formation_energy_eV": {"reaction": "5 CH4(g) → cyclo[CCCHCHCH]* + 8.5 H2(g)", "rev-vdW-DF2": 5.31, "r²SCAN+rVV10": 6.14, "optB88-vdW": 5.29, "RPBE": 6.89, "range": "1.60 eV, 27% of their mean size (0.85 eV without RPBE)", "signs": "agree"}, "in_rev-vdW-DF2": {"bonded": "C to 2 Al and 2 Ti (×2)", "bonds_to_the_slab_Å": {"C1–Ti(s)": [2.14, 2.63], "C1–Al(s)": [2.28, 2.28], "C2–Ti(s)": [2.14, 2.62], "C2–Al(s)": [2.28, 2.29]}, "own_bonds_Å": {"C1–C2": 1.59, "C2–C3": 1.44, "C3–H4": 1.09, "C3–C5": 1.4, "C5–H6": 1.09, "C1–C7": 1.44, "C5–C7": 1.4, "C7–H8": 1.09}, "bader_charge_e": -2.31, "bader_charges_e": {"C1": -1.12, "C2": -1.12, "C3": -0.09, "H4": 0.05, "C5": -0.03, "H6": 0.04, "C7": -0.09, "H8": 0.05}, "work_function_eV": {"clean": 4.29, "with_it": 3.93}, "d_band_centre_of_the_bonded_atoms_when_clean_eV": 1.13, "largest_move_of_a_slab_atom_Å": 0.15, "wavenumbers_cm-1": "56 108 197 248 251 261 547 557 664 747 757 832 837 889 1049 1073 1121 1162 1283 1390 1403 3098 3104 3128", "poses_and_their_eV_above_it_on_the_structures_mesh": [["C to 2 Al and 2 Ti (×2)", 0.0], ["C to 2 Al and 1 Ti; C to 2 Al and 2 Ti; C to 1 Al", 0.11], ["C to 2 Al and 1 Ti (×2)", 0.43]], "structure_Å": "C1 0.00 0.00 0.51; C2 0.00 -1.59 0.51; C3 0.05 -1.93 1.91; H4 0.05 -2.96 2.27; C5 0.08 -0.79 2.72; H6 0.12 -0.79 3.81; C7 0.05 0.35 1.91; H8 0.05 1.38 2.27; Ti(s) 0.01 -0.79 -1.47; Ti(s) -0.01 1.92 -1.28; Al(s) 2.15 0.61 0.07; Al(s) -2.15 0.61 0.07; Ti(s) 0.01 -3.51 -1.28; Al(s) 2.16 -2.20 0.07; Al(s) -2.15 -2.19 0.07"}, "run_times": ["a search for a fragment's poses with the learned potential PET-MAD (92 atoms): 609 s on 16 vCPUs (AMD EPYC).", "relaxations with a learned potential, and not DFT (92 atoms): 26 s on one shared H100.", "rev-vdW-DF2 relaxation of a slab, 5 runs (84 to 92 atoms): 24 to 347 s each on 16 vCPUs (AMD EPYC, Intel Xeon).", "rev-vdW-DF2 single point on a slab, with a search for lower electronic states, 3 runs (84 to 92 atoms): 22 to 260 s each on 16 vCPUs (AMD EPYC).", "r²SCAN+rVV10 single point on a slab, with a search for lower electronic states, 2 runs (84 to 92 atoms): 85 to 125 s each on 16 vCPUs (AMD EPYC).", "optB88-vdW single point on a slab, with a search for lower electronic states, 2 runs (84 to 92 atoms): 35 to 42 s each on 16 vCPUs (AMD EPYC).", "RPBE single point on a slab, with a search for lower electronic states, 2 runs (84 to 92 atoms): 26 to 127 s each on 16 vCPUs (AMD EPYC, Intel Xeon).", "rev-vdW-DF2 force constants of an adsorbate by finite differences in the DFT code, 2 runs (92 atoms): 322 to 1,203 s each on 16 vCPUs (AMD EPYC, Intel Xeon)."]}